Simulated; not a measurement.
{"material": "Pm-3m Cu₃Au(111) on Pnma IrSi(010)", "family": "joints between two conductors", "design": {"substrate": "IrSi", "film": "Cu3Au", "fit": 1}, "method": "One abrupt interface between two stoichiometric slabs in vacuum, at 0 K, with the film strained to the substrate. Indices are on the axes of each space group's standard setting. Each crystal was relaxed beforehand in r²SCAN+rVV10 in VASP. The learned potential PET-MAD ranked its faces and endings, and with D3 chose the arrangement, and but for magnetic metals and some other magnets set the film's thinning and inner displacements and each slab's far face, which DFT holds as they are. r²SCAN+rVV10 in our DFT code (PAW, 480 eV, dipole correction) relaxed up to 6 Å on each side of the interface, and the same atoms of each slab alone, for up to three pairs of endings. The values are those of the pair with the highest work of separation less the cost of its two cuts, which is the potential's less what the bare slabs gain in DFT.", "check_against_measurements": {"summary": "The works were compared with published values for 30 pairs. The 6 pairs of solid elements, whose values rest on estimated surface energies, were 0.27 J/m² off (root mean square), but the 24 of a metal on a carbide, nitride or boride, mostly measured as liquid drops and then raised by 28% (the median by which the solid metals' calculated surface energies exceed their liquids' measured surface tensions), were 1.3 J/m² too high on average, and their differences hardly beat predicting none (1.15 against 1.26 J/m²). The work functions of 41 faces, nearly all of elements, were 0.31 eV off, and 0.11 eV too low on average. Works between other compounds, and the distance, are unchecked. About a fifth of the library was added after this comparison: most of its magnets, ordered alloys and semimetals, every crystal of over 24 atoms, and those with Pr, Nd or a noble gas.", "properties": {"work of separation": {"bar": "missed, with an error in a change of 1.18 J/m², against a bar of 0.45 and 1.44 for predicting no change", "least_change_taken_as_resolved": "1.45 J/m²"}, "contact potential": {"bar": "missed, with an error in a change of 0.41 eV, against a bar of 0.30 and 0.82 for predicting no change", "least_change_taken_as_resolved": "0.45 eV"}}}, "warnings": ["Nothing tests how far the two crystals would react in time, or whether this interface could be grown. Other faces, endings or oxygen contents can give very different values."], "substrate": {"formula": "IrSi", "space_group": "Pnma", "lattice_lengths_A": [5.529, 3.248, 6.244], "face": "(010)", "cells_in_the_ending": 1, "outer_planes_before_relaxing": "Ir₂Si₂, Ir₂Si₂ at 1.6 Å", "on_the_relaxed_bare_face": "each element's outermost atom lies at a depth of 0.0 Å for Si and 0.1 Å for Ir", "bare_work_function_eV": 4.99}, "film": {"formula": "Cu3Au", "space_group": "Pm-3m", "lattice_lengths_A": [3.726, 3.726, 3.726], "face": "(111)", "cells_in_the_ending": 1, "outer_planes_before_relaxing": "Cu₃Au, Cu₃Au at 2.2 Å", "on_the_relaxed_bare_face": "each element's outermost atom lies at a depth of 0.0 Å for Au and 0.1 Å for Cu", "note": "The lattice lengths are the unstrained crystal's, and the bare levels the strained film's.", "bare_work_function_eV": 4.8}, "fit": "4 cells of Cu₃Au(111) on 3 of IrSi(010), with [10-1] along [100], in 103.6 Å² and 192 atoms; the film is strained by +4.9% and +2.6% in the plane and −2.9% along its normal", "values": {"work_of_separation_J_per_m2": 3.16, "shortest_distance_across_A": 2.26, "contact_potential_eV": -0.2}, "standard_errors": {}, "definitions": {"work_of_separation_J_per_m2": "The energy to part the interface into two relaxed slabs, with the film still strained.", "shortest_distance_across_A": "The shortest distance between an atom of the substrate and one of the film.", "contact_potential_eV": "The film's work function less the substrate's, on the bare faces that join."}, "search": ["the learned potential PET-MAD, with D3's dispersion, relaxed 32 placings, and has a work of separation of 3.25 J/m² for this one", "IrSi ends, before relaxing and in one cell of its face, in Ir₂Si₂, Ir₂Si₂ at 1.6 Å", "Cu₃Au ends, before relaxing and in one cell of its face, in Cu₃Au, Cu₃Au at 2.2 Å"], "other_endings": [], "bonding": "shortest distance across 2.26 Å (Cu–Si, the film's atom first); contacts within 1.17 times their covalent radii and 0.7 Å of both atoms' shortest: Cu–Si 12.6 per nm² at 2.26–2.73 Å, Au–Si 1.9 per nm² at 2.35–2.37 Å, Cu–Ir 14.5 per nm² at 2.54–3.19 Å, Au–Ir 3.9 per nm² at 2.64–3.09 Å", "structure": {"cell_A": [[5.529, 0.0, 0.0], [0.0, 18.731, 0.0], [0.0, 0.0, 38.4]], "symbols": "Ir Ir Si Si Ir Ir Si Si Ir Ir Si Si Ir Ir Si Si Ir Ir Si Si Ir Ir Si Si Ir Ir Si Si Ir Ir Si Si Ir Ir Si Si Ir Ir Si Si Ir Ir Si Si Ir Ir Si Si Ir Ir Si Si Ir Ir Si Si Ir Ir Si Si Ir Ir Si Si Ir Ir Si Si Ir Ir Si Si Ir Ir Si Si Ir Ir Si Si Ir Ir Si Si Ir Ir Si Si Ir Ir Si Si Ir Ir Si Si Cu Cu Cu Au Cu Cu Cu Au Cu Cu Cu Au Cu Cu Cu Au Cu Cu Cu Au Cu Cu Cu Au Cu Cu Cu Au Cu Cu Cu Au Cu Cu Cu Au Cu Cu Cu Au Cu Cu Cu Au Cu Cu Cu Au Cu Cu Cu Au Cu Cu Cu Au Cu Cu Cu Au Cu Cu Cu Au Cu Cu Cu Au Cu Cu Cu Au Cu Cu Cu Au Cu Cu Cu Au Cu Cu Cu Au Cu Cu Cu Au Cu Cu Cu Au Cu Cu Cu Au", "substrate_atoms": 96, "positions_from_the_learned_potential_A": [[2.85, 1.86, 7.46], [0.09, 1.27, 7.47], [3.8, 5.99, 7.35], [1.04, 3.38, 7.35], [2.78, 4.44, 8.77], [0.02, 4.92, 8.77], [1.76, 0.39, 8.89], [4.52, 2.73, 8.89], [2.75, 1.84, 10.55], [5.52, 1.28, 10.55], [3.77, 5.81, 10.52], [1.01, 3.56, 10.52], [2.75, 4.4, 12.16], [5.51, 4.97, 12.16], [1.76, 0.4, 12.16], [4.53, 2.72, 12.16], [2.75, 1.85, 13.76], [5.52, 1.33, 13.79], [3.76, 5.8, 13.83], [1.0, 3.57, 13.83], [2.78, 4.38, 15.5], [0.01, 4.97, 15.5], [1.79, 0.47, 15.44], [4.53, 2.68, 15.47], [2.81, 1.76, 17.23], [0.05, 1.29, 17.17], [3.81, 5.9, 17.1], [1.05, 3.5, 17.12], [2.79, 4.39, 18.51], [5.5, 4.96, 18.62], [1.77, 0.25, 18.7], [4.55, 2.71, 18.7], [2.85, 8.1, 7.46], [0.09, 7.52, 7.47], [3.8, 12.24, 7.35], [1.04, 9.62, 7.35], [2.78, 10.69, 8.77], [0.02, 11.17, 8.77], [1.76, 6.64, 8.89], [4.52, 8.98, 8.89], [2.75, 8.08, 10.55], [5.52, 7.53, 10.55], [3.77, 12.05, 10.52], [1.01, 9.8, 10.52], [2.75, 10.64, 12.16], [5.51, 11.21, 12.16], [1.76, 6.64, 12.16], [4.53, 8.97, 12.16], [2.72, 8.04, 13.81], [5.49, 7.52, 13.76], [3.75, 12.06, 13.79], [0.98, 9.74, 13.78], [2.71, 10.59, 15.4], [5.47, 11.16, 15.4], [1.72, 6.68, 15.47], [4.49, 8.88, 15.44], [2.69, 8.08, 17.19], [5.48, 7.59, 17.21], [3.67, 12.11, 16.97], [0.93, 9.77, 17.09], [2.52, 10.75, 18.56], [5.3, 11.32, 18.47], [1.77, 6.56, 18.73], [4.35, 9.17, 18.61], [2.85, 14.34, 7.46], [0.09, 13.76, 7.47], [3.8, 18.48, 7.35], [1.04, 15.86, 7.35], [2.78, 16.93, 8.77], [0.02, 17.41, 8.77], [1.76, 12.88, 8.89], [4.52, 15.22, 8.89], [2.75, 14.33, 10.55], [5.52, 13.77, 10.55], [3.77, 18.3, 10.52], [1.01, 16.04, 10.52], [2.75, 16.89, 12.16], [5.51, 17.45, 12.16], [1.76, 12.88, 12.16], [4.53, 15.21, 12.16], [2.75, 14.33, 13.76], [5.51, 13.76, 13.77], [3.77, 18.36, 13.78], [1.02, 16.03, 13.78], [2.77, 16.93, 15.4], [0.01, 17.5, 15.4], [1.7, 12.82, 15.31], [4.51, 15.28, 15.31], [2.73, 14.3, 16.85], [5.46, 13.78, 16.89], [3.82, 18.32, 17.08], [1.02, 15.94, 16.93], [2.75, 16.75, 18.45], [0.02, 17.34, 18.44], [1.6, 12.94, 18.4], [4.53, 15.13, 18.62], [0.48, 9.17, 30.95], [1.97, 11.66, 30.95], [3.45, 9.17, 30.95], [4.73, 11.57, 31.05], [0.56, 12.31, 28.93], [4.73, 10.0, 28.93], [3.37, 12.31, 28.94], [1.97, 9.97, 28.95], [3.35, 10.73, 26.87], [1.97, 8.39, 26.87], [0.58, 10.73, 26.87], [4.73, 8.39, 26.87], [0.7, 9.18, 24.81], [1.98, 11.5, 24.77], [3.41, 9.15, 24.79], [4.76, 11.49, 24.8], [0.58, 12.23, 22.65], [4.92, 9.87, 22.77], [3.42, 12.29, 22.76], [2.17, 9.92, 22.66], [3.86, 10.84, 20.75], [2.3, 8.36, 20.34], [0.85, 10.6, 20.64], [2.13, 13.02, 20.68], [3.24, 4.49, 30.95], [4.73, 6.97, 30.95], [0.68, 4.49, 30.95], [1.97, 6.89, 31.05], [3.33, 7.63, 28.93], [1.97, 5.32, 28.93], [0.6, 7.63, 28.94], [4.73, 5.29, 28.95], [0.58, 6.05, 26.87], [4.73, 3.71, 26.87], [3.35, 6.05, 26.87], [1.97, 3.71, 26.87], [3.4, 4.48, 24.82], [4.79, 6.85, 24.79], [0.59, 4.48, 24.82], [2.04, 6.81, 24.82], [3.4, 7.56, 22.66], [2.06, 5.21, 22.79], [0.75, 7.62, 22.8], [4.78, 5.28, 22.73], [0.85, 6.11, 20.82], [4.52, 3.64, 20.77], [3.45, 6.0, 20.52], [4.99, 8.26, 20.7], [0.48, 18.54, 30.95], [1.97, 2.29, 30.95], [3.45, 18.54, 30.95], [4.73, 2.2, 31.05], [0.56, 2.94, 28.93], [4.73, 0.64, 28.93], [3.37, 2.94, 28.94], [1.97, 0.61, 28.95], [3.35, 1.37, 26.87], [1.97, 17.76, 26.87], [0.58, 1.37, 26.87], [4.73, 17.76, 26.87], [0.55, 18.53, 24.77], [1.92, 2.11, 24.8], [3.27, 18.53, 24.78], [4.67, 2.12, 24.83], [0.44, 2.86, 22.8], [4.62, 0.62, 22.73], [3.24, 2.9, 22.76], [1.86, 0.6, 22.64], [3.14, 1.46, 20.41], [1.71, 17.68, 20.67], [0.29, 1.32, 20.44], [1.68, 3.61, 20.79], [3.24, 13.86, 30.95], [4.73, 16.34, 30.95], [0.68, 13.86, 30.95], [1.97, 16.25, 31.05], [3.33, 16.99, 28.93], [1.97, 14.69, 28.93], [0.6, 16.99, 28.94], [4.73, 14.66, 28.95], [0.58, 15.42, 26.87], [4.73, 13.07, 26.87], [3.35, 15.42, 26.87], [1.97, 13.07, 26.87], [3.35, 13.86, 24.78], [4.67, 16.16, 24.78], [0.55, 13.82, 24.77], [1.89, 16.16, 24.8], [3.19, 16.94, 22.77], [1.9, 14.62, 22.68], [0.43, 16.98, 22.71], [4.72, 14.61, 22.64], [0.62, 15.45, 20.44], [4.91, 13.21, 20.37], [3.24, 15.4, 20.65], [4.39, 17.83, 20.75]], "relaxed_positions_A": [[2.85, 1.86, 7.46], [0.09, 1.27, 7.47], [3.8, 5.99, 7.35], [1.04, 3.38, 7.35], [2.78, 4.44, 8.77], [0.02, 4.92, 8.77], [1.76, 0.39, 8.89], [4.52, 2.73, 8.89], [2.75, 1.84, 10.55], [5.52, 1.28, 10.55], [3.77, 5.81, 10.52], [1.01, 3.56, 10.52], [2.75, 4.4, 12.16], [5.51, 4.97, 12.16], [1.76, 0.4, 12.16], [4.53, 2.72, 12.16], [2.75, 1.87, 13.75], [5.52, 1.31, 13.79], [3.74, 5.8, 13.83], [0.98, 3.56, 13.82], [2.76, 4.37, 15.52], [-0.01, 4.98, 15.51], [1.78, 0.48, 15.43], [4.51, 2.69, 15.46], [2.81, 1.78, 17.24], [0.05, 1.27, 17.15], [3.8, 5.92, 17.08], [1.02, 3.49, 17.11], [2.78, 4.39, 18.48], [5.49, 4.99, 18.61], [1.75, 0.25, 18.68], [4.54, 2.71, 18.7], [2.85, 8.1, 7.46], [0.09, 7.52, 7.47], [3.8, 12.24, 7.35], [1.04, 9.62, 7.35], [2.78, 10.69, 8.77], [0.02, 11.17, 8.77], [1.76, 6.64, 8.89], [4.52, 8.98, 8.89], [2.75, 8.08, 10.55], [5.52, 7.53, 10.55], [3.77, 12.05, 10.52], [1.01, 9.8, 10.52], [2.75, 10.64, 12.16], [5.51, 11.21, 12.16], [1.76, 6.64, 12.16], [4.53, 8.97, 12.16], [2.74, 8.06, 13.8], [5.5, 7.49, 13.74], [3.75, 12.06, 13.77], [0.97, 9.72, 13.78], [2.7, 10.6, 15.39], [5.46, 11.16, 15.4], [1.72, 6.66, 15.45], [4.5, 8.9, 15.41], [2.72, 8.11, 17.14], [5.51, 7.59, 17.18], [3.68, 12.11, 16.95], [0.94, 9.77, 17.07], [2.54, 10.76, 18.55], [5.31, 11.34, 18.46], [1.78, 6.59, 18.71], [4.38, 9.16, 18.61], [2.85, 14.34, 7.46], [0.09, 13.76, 7.47], [3.8, 18.48, 7.35], [1.04, 15.86, 7.35], [2.78, 16.93, 8.77], [0.02, 17.41, 8.77], [1.76, 12.88, 8.89], [4.52, 15.22, 8.89], [2.75, 14.33, 10.55], [5.52, 13.77, 10.55], [3.77, 18.3, 10.52], [1.01, 16.04, 10.52], [2.75, 16.89, 12.16], [5.51, 17.45, 12.16], [1.76, 12.88, 12.16], [4.53, 15.21, 12.16], [2.76, 14.34, 13.77], [5.52, 13.75, 13.78], [3.75, 18.38, 13.77], [1.0, 16.03, 13.77], [2.75, 16.93, 15.39], [-0.01, 17.51, 15.41], [1.71, 12.8, 15.29], [4.51, 15.3, 15.3], [2.77, 14.32, 16.8], [5.5, 13.76, 16.83], [3.79, 18.33, 17.06], [1.02, 15.93, 16.91], [2.72, 16.73, 18.44], [-0.0, 17.33, 18.41], [1.62, 12.96, 18.39], [4.52, 15.1, 18.58], [0.49, 9.19, 30.96], [1.98, 11.67, 30.96], [3.46, 9.19, 30.96], [4.74, 11.59, 31.06], [0.57, 12.33, 28.94], [4.74, 10.02, 28.94], [3.38, 12.33, 28.94], [1.98, 9.99, 28.96], [3.36, 10.75, 26.88], [1.98, 8.41, 26.88], [0.59, 10.75, 26.88], [4.74, 8.41, 26.88], [0.72, 9.19, 24.82], [2.0, 11.51, 24.78], [3.42, 9.15, 24.79], [4.78, 11.5, 24.81], [0.6, 12.24, 22.66], [4.94, 9.88, 22.78], [3.45, 12.28, 22.76], [2.18, 9.92, 22.66], [3.86, 10.78, 20.74], [2.25, 8.36, 20.4], [0.83, 10.59, 20.64], [2.18, 12.97, 20.67], [3.26, 4.51, 30.96], [4.74, 6.99, 30.96], [0.69, 4.51, 30.96], [1.98, 6.9, 31.06], [3.34, 7.64, 28.94], [1.98, 5.34, 28.94], [0.62, 7.64, 28.94], [4.74, 5.31, 28.96], [0.6, 6.07, 26.88], [4.74, 3.72, 26.88], [3.36, 6.07, 26.88], [1.98, 3.73, 26.88], [3.41, 4.48, 24.81], [4.8, 6.86, 24.8], [0.6, 4.49, 24.81], [2.04, 6.81, 24.83], [3.39, 7.54, 22.67], [2.06, 5.22, 22.78], [0.76, 7.61, 22.79], [4.79, 5.29, 22.72], [0.83, 6.11, 20.8], [4.54, 3.65, 20.76], [3.43, 5.98, 20.51], [4.96, 8.25, 20.72], [0.49, 18.56, 30.96], [1.98, 2.31, 30.96], [3.46, 18.56, 30.96], [4.74, 2.22, 31.06], [0.57, 2.96, 28.94], [4.74, 0.66, 28.94], [3.38, 2.96, 28.94], [1.98, 0.63, 28.96], [3.36, 1.39, 26.88], [1.98, 17.77, 26.88], [0.59, 1.39, 26.88], [4.74, 17.77, 26.88], [0.56, 18.54, 24.77], [1.93, 2.12, 24.8], [3.28, 18.53, 24.78], [4.68, 2.13, 24.83], [0.45, 2.87, 22.79], [4.62, 0.62, 22.73], [3.25, 2.9, 22.74], [1.86, 0.61, 22.64], [3.13, 1.44, 20.4], [1.74, 17.68, 20.66], [0.29, 1.34, 20.46], [1.69, 3.61, 20.76], [3.26, 13.87, 30.96], [4.74, 16.36, 30.96], [0.69, 13.87, 30.96], [1.98, 16.27, 31.06], [3.34, 17.01, 28.94], [1.98, 14.7, 28.94], [0.62, 17.01, 28.94], [4.74, 14.67, 28.96], [0.6, 15.43, 26.88], [4.74, 13.09, 26.88], [3.36, 15.43, 26.88], [1.98, 13.09, 26.88], [3.36, 13.86, 24.78], [4.67, 16.17, 24.78], [0.56, 13.84, 24.77], [1.89, 16.17, 24.8], [3.18, 16.93, 22.76], [1.9, 14.6, 22.66], [0.45, 16.98, 22.71], [4.72, 14.61, 22.63], [0.56, 15.5, 20.44], [4.93, 13.18, 20.39], [3.22, 15.4, 20.62], [4.4, 17.83, 20.75]], "largest_force_eV_per_A": 0.022}, "run_times": ["structure search with the learned potential PET-MAD and D3 (192 atoms): 409 s on 16 vCPUs (AMD EPYC).", "r²SCAN+rVV10 relaxation of a slab in our DFT code, 3 runs (96 to 192 atoms): 203 to 1,115 s each on 16 vCPUs (AMD EPYC).", "r²SCAN+rVV10 single point of a slab in our DFT code (192 atoms): 445 s on 60 vCPUs (AMD EPYC).", "r²SCAN+rVV10 single point of a slab in our DFT code, 2 runs (96 atoms): 78 to 169 s each on 16 vCPUs (AMD EPYC)."]}